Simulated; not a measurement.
{"subject": "A step of wet etching: the Ge–O bond of Ge(OH)F₂–OGe(OH)₃, attacked in water by HCl, with 3 further water molecules", "context": "The cluster is a free molecule that stands for one site of GeO₂, with no lattice to hold it. The etchant is met in hydrochloric acid and the SC-2 clean. Clusters and etchants are crossed systematically, so this needn't be a workable etch, and one step's rate isn't a film's etch rate.", "cluster_smiles": "[OH][Ge]([OH])([OH])[O:2][Ge:1]([OH])([F])[F]", "etchant_smiles": "[ClH:3]", "numbered_atoms": "1 is the centre, 2 leaves it, and 3 or an atom like it attacks. Protons on N, O, S and halogens are free to move, so the names are of the starting forms.", "total_charge": 0, "method": {"search": "A learned potential (OrbMol-v2), with a correction for the solvent that we fitted to DFT, searched at random for the complexes, intermediates and saddles, with protons passing directly or by way of the other molecules. It kept only paths on which the named etchant breaks the named bond, though a water may bind the centre too, and which leave the cluster's other bonds whole. So an attack by another of the molecules, on another bond or on a capping group may be faster. Most of that search ran on a quicker network that we taught to copy the potential, which then refined the lowest. All structures are closed shells, so no path by way of radicals, or of the solid's own electrons and holes, was searched.", "structures_and_vibrations": "B3LYP-D4 in PySCF, in a C-PCM continuum of water with SMD's radii (but at least 2 Å for metals), then converged the lowest candidates, followed each saddle downhill to both its ends by relaxations in short steps, and gave the vibrations, by differences of its forces. Its basis is def2-SVP on H to F, and def2-TZVP on heavier atoms without the main groups' f functions, with diffuse functions on N, chalcogens and halogens. Every structure, vibration and energy here is from DFT or beyond. ", "energies": "Final energies are single points by PySCF, in the def2-TZVPD basis with density fitting, in SMD's continuum of water at 25 °C, with SMD18's radii for Br and I and at least 2 Å for each metal. Elements past Kr have def2's scalar-relativistic core potentials, and there is no other relativity, no spin–orbit coupling and no counterpoise correction. The second continuum is C-PCM, with 1.2 times the van der Waals radii (1.32 Å for H, and at least 2.4 Å for metals) and no surface tensions. The values in a vacuum are on the same structures. There most ions with two or more negative charges don't bind their last electrons, which only the basis holds in. CCSD(T) is a composite estimate of its basis limit in a vacuum, with ωB97M-V's solvation energy added: Hartree–Fock in quadruple zeta, MP2's correlation extrapolated from triple and quadruple zeta (both by PySCF), and Psi4's DLPNO-CCSD(T) less its local MP2 in triple zeta, with its normal cut-offs, but for a tight one on pairs and looser ones on triples. The bases are jun-cc-pV(n+d)Z for H, B to F and Al to Cl, cc-pwCVnZ for the d block, and aug-cc-pwCVnZ less its highest diffuse shell for the heavier p block, with core potentials from Cu on. The d block's outer cores and the heavier p block's d shells are correlated, and other cores are frozen. On 14 small reactions of ours, the local approximation was 0.014 eV (0.6% of their mean size) from canonical CCSD(T) on average, and at most 0.04 eV (3%), and bound every complex a little too weakly.", "charges_and_bond_orders": "Charges, Wiberg's bond orders (both in intrinsic atomic orbitals) and frontier levels are ωB97M-V's in SMD. Atoms are numbered by their lines in that point's own structure, and angles are in degrees.", "free_energies": "A free energy adds to each method's energy the zero-point and thermal terms of a rigid rotor and harmonic oscillator, with Grimme's free-rotor entropy for soft modes, at 1 mol/L. Each state is the lowest arrangement that was found for it, with no symmetry number or entropy of conformers, so values are for one bond. Changes of conformer and of hydrogen bonds, the moves of protons away from an intermediate's centre or within the reactants' and products' complexes, and a metal's uptake of water are all taken to be fast.", "barriers_and_rates": "The barrier is the largest rise in free energy along the path, from the separate reactants, their complex, or any intermediate that is reached before that rise's top. B3LYP-D4, with estimated thermal terms, judges which minima off the path are so reached. But where such a minimum seemed deep enough to raise the barrier, and its way in lay within about 30 kJ/mol of that top, ωB97M-V at 25 °C settles it for all methods. Every method's barrier is along the path that is lowest by ωB97M-V, which needn't be its own lowest. Rates are Eyring's, with no tunnelling or recrossing. The continuum is that of pure water at 25 °C at every temperature, which is a rough stand-in for a hot or concentrated bath, and its own entropy is counted in the energy. Bringing molecules together costs a gas's entropy here, so a barrier from the separate reactants probably grows too fast with temperature, by roughly 15 kJ/mol in 100 K, and these rates give no reliable activation energy."}, "known_errors": "These calculations missed their check against measurements, in every method. On 31 measured rates of molecules in water, ωB97M-V's barriers are 13 kJ/mol (17%) off on average, which is over a hundredfold in rate. It orders 49 of 53 clearly different pairs of molecules' rates rightly, but its differences are about as far off as the measured ones are large. Against 19 etch rates of Si, Ge and their compounds, each taken as one site's barrier, it's 27 kJ/mol (30%) off, and orders only 16 of 21 clear pairs rightly, so it doesn't predict selectivities. Its 22 activation energies are 30 kJ/mol (51%) too low on average. No molecule tested an oxidation, fluoride's attack on Si, or any bond of Si or Ge but Si–O, and nothing tested HfO₂, ZrO₂, a low-k film or any III–V compound but AlN. In our own tests, three new searches in place of the one, with an earlier and less thorough way of following them up, moved 102 barriers by 4 kJ/mol (6%) on average, 13 of them by over 10, and by at most 26. Converging and vibrating the structures again in a triple-zeta basis on every atom moved 21 smaller cases' barriers by 1.2 kJ/mol (1.4%) on average, and by at most 4. The forces leave out the grid's response. Adding it, on a finer grid, moved 34 structures' free energies by 0.3 kJ/mol on average (0.4% of a typical barrier), and by at most 3.", "separate_reactants": {"about": "The zero of every level is the cluster alone at 1 mol/L, and the etchant together with its waters at 1 mol/L, each in the continuum. That leaves out the coming together of Cl⁻ and H₃O⁺ from a dilute bath, whose free energy is +22 kJ/mol by ωB97M-V at 1 mol/L, from three waters round each.", "cluster": {"centre": "Ge6", "centre's_charge": 1.93, "centre's_neighbours": [{"atoms": "Ge6–O5", "group": "O(Ge), which leaves", "length_ang": 1.744, "bond_order": 0.81, "charge": -0.93, "hydrogen_bonds_accepted": 0}, {"atoms": "Ge6–O7", "group": "OH", "length_ang": 1.748, "bond_order": 0.84, "charge": -0.85, "hydrogen_bonds_accepted": 0, "angle_from_the_leaving_atom": 116}, {"atoms": "Ge6–F8", "group": "F", "length_ang": 1.743, "bond_order": 0.66, "charge": -0.56, "hydrogen_bonds_accepted": 0, "angle_from_the_leaving_atom": 109}, {"atoms": "Ge6–F9", "group": "F", "length_ang": 1.743, "bond_order": 0.66, "charge": -0.56, "hydrogen_bonds_accepted": 0, "angle_from_the_leaving_atom": 109}], "highest_filled_eV": -11.834, "lowest_empty_eV": 0.114}, "etchant_with_its_waters": {"molecules": "Cl⁻ + H₃O⁺ + 2 H₂O", "highest_filled_eV": -9.665}}, "mechanism": "associative: the centre takes a new group, and the bond breaks afterwards", "lowest_path_found": [{"point": "the reactants' complex", "molecules": "Ge₂H₄O₅F₂ + Cl⁻ + H₃O⁺ + 2 H₂O", "free_energy_at_25_C_kJ_per_mol": {"ωB97M-V": 8.7, "PBE0-D3(BJ)": 1.5, "r²SCAN-D4": 1.6, "LC-ωPBE-D3(BJ)": 8.9, "ωB97M-V in C-PCM": 21.7}, "energy_without_thermal_terms_by_ωB97M-V_kJ_per_mol": -61.3, "centre": "Ge6", "centre's_charge": 1.92, "centre's_neighbours": [{"atoms": "Ge6–O5", "group": "O(Ge), which leaves", "length_ang": 1.735, "bond_order": 0.83, "charge": -0.92, "hydrogen_bonds_accepted": 0}, {"atoms": "Ge6–O7", "group": "OH", "length_ang": 1.749, "bond_order": 0.81, "charge": -0.83, "hydrogen_bonds_accepted": 1, "angle_from_the_leaving_atom": 119}, {"atoms": "Ge6–F8", "group": "F", "length_ang": 1.742, "bond_order": 0.66, "charge": -0.55, "hydrogen_bonds_accepted": 0, "angle_from_the_leaving_atom": 109}, {"atoms": "Ge6–F9", "group": "F", "length_ang": 1.745, "bond_order": 0.66, "charge": -0.56, "hydrogen_bonds_accepted": 0, "angle_from_the_leaving_atom": 108}]}, {"point": "saddle 1", "what": "Between the two ends of its descents, Ge6–Cl10 forms.", "unstable_mode_per_cm": "59i", "that_mode_mostly_changes": ["Ge6–Cl10"], "free_energy_at_25_C_kJ_per_mol": {"ωB97M-V": 14.8, "PBE0-D3(BJ)": 14.1, "r²SCAN-D4": 12.8, "LC-ωPBE-D3(BJ)": 18.4, "ωB97M-V in C-PCM": 16.6}, "energy_without_thermal_terms_by_ωB97M-V_kJ_per_mol": -52.5, "centre": "Ge6", "centre's_charge": 1.87, "centre's_neighbours": [{"atoms": "Ge6–O5", "group": "O(Ge), which leaves", "length_ang": 1.742, "bond_order": 0.8, "charge": -0.92, "hydrogen_bonds_accepted": 0}, {"atoms": "Ge6–O7", "group": "OH", "length_ang": 1.761, "bond_order": 0.8, "charge": -0.82, "hydrogen_bonds_accepted": 1, "angle_from_the_leaving_atom": 121}, {"atoms": "Ge6–F8", "group": "F", "length_ang": 1.743, "bond_order": 0.66, "charge": -0.55, "hydrogen_bonds_accepted": 0, "angle_from_the_leaving_atom": 110}, {"atoms": "Ge6–F9", "group": "F", "length_ang": 1.76, "bond_order": 0.62, "charge": -0.57, "hydrogen_bonds_accepted": 0, "angle_from_the_leaving_atom": 106}, {"atoms": "Ge6–Cl10", "group": "Cl", "length_ang": 3.115, "bond_order": 0.14, "charge": -0.72, "hydrogen_bonds_accepted": 2, "angle_from_the_leaving_atom": 82}]}, {"point": "intermediate 1", "what": "an adduct", "molecules": "Ge₂H₄O₅ClF₂⁻ + H₃O⁺ + 2 H₂O", "free_energy_at_25_C_kJ_per_mol": {"ωB97M-V": -15.3, "PBE0-D3(BJ)": -12.3, "r²SCAN-D4": -19.4, "LC-ωPBE-D3(BJ)": -11.9, "ωB97M-V in C-PCM": -8.5}, "energy_without_thermal_terms_by_ωB97M-V_kJ_per_mol": -89.1, "centre": "Ge6", "centre's_charge": 1.65, "centre's_neighbours": [{"atoms": "Ge6–O5", "group": "O(Ge), which leaves", "length_ang": 1.793, "bond_order": 0.7, "charge": -0.92, "hydrogen_bonds_accepted": 0}, {"atoms": "Ge6–O7", "group": "OH", "length_ang": 1.8, "bond_order": 0.72, "charge": -0.83, "hydrogen_bonds_accepted": 1, "angle_from_the_leaving_atom": 121}, {"atoms": "Ge6–F8", "group": "F", "length_ang": 1.868, "bond_order": 0.47, "charge": -0.6, "hydrogen_bonds_accepted": 1, "angle_from_the_leaving_atom": 88}, {"atoms": "Ge6–F9", "group": "F", "length_ang": 1.852, "bond_order": 0.48, "charge": -0.62, "hydrogen_bonds_accepted": 1, "angle_from_the_leaving_atom": 92}, {"atoms": "Ge6–Cl10", "group": "Cl", "length_ang": 2.188, "bond_order": 0.83, "charge": -0.36, "hydrogen_bonds_accepted": 0, "angle_from_the_leaving_atom": 117}]}, {"point": "saddle 2", "what": "Between the two ends of its descents, Ge6–O12 forms and H17 moves from O13 to O7.", "unstable_mode_per_cm": "64i", "that_mode_mostly_changes": ["Ge6–O12"], "free_energy_at_25_C_kJ_per_mol": {"ωB97M-V": 10.3, "PBE0-D3(BJ)": 19.2, "r²SCAN-D4": 7.1, "LC-ωPBE-D3(BJ)": 15.3, "ωB97M-V in C-PCM": 8.6}, "energy_without_thermal_terms_by_ωB97M-V_kJ_per_mol": -56.7, "centre": "Ge6", "centre's_charge": 1.65, "centre's_neighbours": [{"atoms": "Ge6–O5", "group": "O(Ge), which leaves", "length_ang": 1.81, "bond_order": 0.69, "charge": -0.93, "hydrogen_bonds_accepted": 0}, {"atoms": "Ge6–O7", "group": "OH", "length_ang": 1.834, "bond_order": 0.65, "charge": -0.79, "hydrogen_bonds_accepted": 1, "angle_from_the_leaving_atom": 151}, {"atoms": "Ge6–F8", "group": "F", "length_ang": 1.857, "bond_order": 0.48, "charge": -0.61, "hydrogen_bonds_accepted": 1, "angle_from_the_leaving_atom": 91}, {"atoms": "Ge6–F9", "group": "F", "length_ang": 1.817, "bond_order": 0.53, "charge": -0.62, "hydrogen_bonds_accepted": 0, "angle_from_the_leaving_atom": 88}, {"atoms": "Ge6–Cl10", "group": "Cl", "length_ang": 2.203, "bond_order": 0.78, "charge": -0.4, "hydrogen_bonds_accepted": 0, "angle_from_the_leaving_atom": 105}, {"atoms": "Ge6–O12", "group": "OH₂", "length_ang": 2.829, "bond_order": 0.08, "charge": -0.73, "hydrogen_bonds_accepted": 1, "angle_from_the_leaving_atom": 76}], "other_changing_bonds": [{"atoms": "O7–H17", "length_ang": 1.461, "bond_order": 0.22}, {"atoms": "O13–H17", "length_ang": 1.049, "bond_order": 0.61}]}, {"point": "intermediate 2", "what": "an adduct", "molecules": "Ge₂H₇O₆ClF₂ + 2 H₂O", "free_energy_at_25_C_kJ_per_mol": {"ωB97M-V": -12.3, "PBE0-D3(BJ)": -0.9, "r²SCAN-D4": -11.6, "LC-ωPBE-D3(BJ)": -6.3, "ωB97M-V in C-PCM": -11.8}, "energy_without_thermal_terms_by_ωB97M-V_kJ_per_mol": -87.1, "centre": "Ge6", "centre's_charge": 1.65, "centre's_neighbours": [{"atoms": "Ge6–O5", "group": "O(Ge), which leaves", "length_ang": 1.82, "bond_order": 0.64, "charge": -0.95, "hydrogen_bonds_accepted": 0}, {"atoms": "Ge6–O7", "group": "OH₂", "length_ang": 2.003, "bond_order": 0.4, "charge": -0.67, "hydrogen_bonds_accepted": 0, "angle_from_the_leaving_atom": 86}, {"atoms": "Ge6–F8", "group": "F", "length_ang": 1.806, "bond_order": 0.54, "charge": -0.61, "hydrogen_bonds_accepted": 0, "angle_from_the_leaving_atom": 92}, {"atoms": "Ge6–F9", "group": "F", "length_ang": 1.82, "bond_order": 0.53, "charge": -0.61, "hydrogen_bonds_accepted": 0, "angle_from_the_leaving_atom": 169}, {"atoms": "Ge6–Cl10", "group": "Cl", "length_ang": 2.261, "bond_order": 0.71, "charge": -0.44, "hydrogen_bonds_accepted": 0, "angle_from_the_leaving_atom": 97}, {"atoms": "Ge6–O12", "group": "OH₂", "length_ang": 2.043, "bond_order": 0.38, "charge": -0.68, "hydrogen_bonds_accepted": 1, "angle_from_the_leaving_atom": 91}]}, {"point": "saddle 3", "what": "Between the two ends of its descents, H19 moves from O11 to O5 and H20 moves from O7 to O11.", "unstable_mode_per_cm": "482i", "that_mode_mostly_changes": ["O5–H19", "O11–H19"], "free_energy_at_25_C_kJ_per_mol": {"ωB97M-V": 5.3, "PBE0-D3(BJ)": 13.2, "r²SCAN-D4": -2.0, "LC-ωPBE-D3(BJ)": 9.0, "ωB97M-V in C-PCM": 2.8}, "energy_without_thermal_terms_by_ωB97M-V_kJ_per_mol": -59.0, "centre": "Ge6", "centre's_charge": 1.64, "centre's_neighbours": [{"atoms": "Ge6–O5", "group": "O(Ge), which leaves", "length_ang": 1.946, "bond_order": 0.47, "charge": -0.86, "hydrogen_bonds_accepted": 1}, {"atoms": "Ge6–O7", "group": "OH", "length_ang": 1.858, "bond_order": 0.62, "charge": -0.85, "hydrogen_bonds_accepted": 1, "angle_from_the_leaving_atom": 89}, {"atoms": "Ge6–F8", "group": "F", "length_ang": 1.839, "bond_order": 0.5, "charge": -0.6, "hydrogen_bonds_accepted": 1, "angle_from_the_leaving_atom": 87}, {"atoms": "Ge6–F9", "group": "F", "length_ang": 1.821, "bond_order": 0.53, "charge": -0.62, "hydrogen_bonds_accepted": 0, "angle_from_the_leaving_atom": 175}, {"atoms": "Ge6–Cl10", "group": "Cl", "length_ang": 2.279, "bond_order": 0.69, "charge": -0.46, "hydrogen_bonds_accepted": 0, "angle_from_the_leaving_atom": 92}, {"atoms": "Ge6–O12", "group": "OH₂", "length_ang": 1.995, "bond_order": 0.41, "charge": -0.68, "hydrogen_bonds_accepted": 0, "angle_from_the_leaving_atom": 88}], "other_changing_bonds": [{"atoms": "O5–H19", "length_ang": 1.261, "bond_order": 0.36}, {"atoms": "O7–H20", "length_ang": 1.64, "bond_order": 0.14}, {"atoms": "O11–H19", "length_ang": 1.162, "bond_order": 0.46}]}, {"point": "intermediate 3", "what": "an adduct", "molecules": "Ge₂H₇O₆ClF₂ + 2 H₂O", "free_energy_at_25_C_kJ_per_mol": {"ωB97M-V": -6.2, "PBE0-D3(BJ)": 6.1, "r²SCAN-D4": -5.6, "LC-ωPBE-D3(BJ)": 1.6, "ωB97M-V in C-PCM": -1.9}, "energy_without_thermal_terms_by_ωB97M-V_kJ_per_mol": -80.0, "centre": "Ge6", "centre's_charge": 1.65, "centre's_neighbours": [{"atoms": "Ge6–O5", "group": "OH(Ge), which leaves", "length_ang": 2.042, "bond_order": 0.38, "charge": -0.78, "hydrogen_bonds_accepted": 0}, {"atoms": "Ge6–O7", "group": "OH", "length_ang": 1.839, "bond_order": 0.64, "charge": -0.84, "hydrogen_bonds_accepted": 1, "angle_from_the_leaving_atom": 90}, {"atoms": "Ge6–F8", "group": "F", "length_ang": 1.813, "bond_order": 0.54, "charge": -0.62, "hydrogen_bonds_accepted": 0, "angle_from_the_leaving_atom": 173}, {"atoms": "Ge6–F9", "group": "F", "length_ang": 1.808, "bond_order": 0.54, "charge": -0.6, "hydrogen_bonds_accepted": 0, "angle_from_the_leaving_atom": 84}, {"atoms": "Ge6–Cl10", "group": "Cl", "length_ang": 2.261, "bond_order": 0.71, "charge": -0.45, "hydrogen_bonds_accepted": 0, "angle_from_the_leaving_atom": 91}, {"atoms": "Ge6–O11", "group": "OH₂", "length_ang": 2.006, "bond_order": 0.4, "charge": -0.67, "hydrogen_bonds_accepted": 0, "angle_from_the_leaving_atom": 86}]}, {"point": "saddle 4", "what": "Between the two ends of its descents, Ge6–O5 breaks.", "unstable_mode_per_cm": "39i", "that_mode_mostly_changes": ["O5–Ge6"], "free_energy_at_25_C_kJ_per_mol": {"ωB97M-V": 7.4, "PBE0-D3(BJ)": 13.5, "r²SCAN-D4": 6.4, "LC-ωPBE-D3(BJ)": 10.6, "ωB97M-V in C-PCM": 7.9}, "energy_without_thermal_terms_by_ωB97M-V_kJ_per_mol": -61.2, "centre": "Ge6", "centre's_charge": 1.68, "centre's_neighbours": [{"atoms": "Ge6–O5", "group": "OH(Ge), which leaves", "length_ang": 3.243, "bond_order": 0, "charge": -0.85, "hydrogen_bonds_accepted": 0}, {"atoms": "Ge6–O7", "group": "OH₂", "length_ang": 1.929, "bond_order": 0.49, "charge": -0.7, "hydrogen_bonds_accepted": 0, "angle_from_the_leaving_atom": 86}, {"atoms": "Ge6–F8", "group": "F", "length_ang": 1.82, "bond_order": 0.54, "charge": -0.61, "hydrogen_bonds_accepted": 0, "angle_from_the_leaving_atom": 82}, {"atoms": "Ge6–F9", "group": "F", "length_ang": 1.782, "bond_order": 0.59, "charge": -0.58, "hydrogen_bonds_accepted": 0, "angle_from_the_leaving_atom": 68}, {"atoms": "Ge6–Cl10", "group": "Cl", "length_ang": 2.177, "bond_order": 0.83, "charge": -0.36, "hydrogen_bonds_accepted": 0, "angle_from_the_leaving_atom": 175}, {"atoms": "Ge6–O12", "group": "OH", "length_ang": 1.802, "bond_order": 0.71, "charge": -0.82, "hydrogen_bonds_accepted": 1, "angle_from_the_leaving_atom": 72}]}, {"point": "the products' complex", "molecules": "GeH₂O₂ClF₂⁻ + GeH₄O₄ + H₃O⁺ + H₂O", "free_energy_at_25_C_kJ_per_mol": {"ωB97M-V": -4.8, "PBE0-D3(BJ)": -2.0, "r²SCAN-D4": -7.9, "LC-ωPBE-D3(BJ)": -2.1, "ωB97M-V in C-PCM": 10.9}, "energy_without_thermal_terms_by_ωB97M-V_kJ_per_mol": -78.6, "centre": "Ge6", "centre's_charge": 1.66, "centre's_neighbours": [{"atoms": "Ge6–O5", "group": "OH(Ge), which leaves", "length_ang": 3.895, "bond_order": 0, "charge": -0.88, "hydrogen_bonds_accepted": 0}, {"atoms": "Ge6–O7", "group": "OH", "length_ang": 1.82, "bond_order": 0.66, "charge": -0.79, "hydrogen_bonds_accepted": 2}, {"atoms": "Ge6–F8", "group": "F", "length_ang": 1.875, "bond_order": 0.44, "charge": -0.58, "hydrogen_bonds_accepted": 2}, {"atoms": "Ge6–F9", "group": "F", "length_ang": 1.84, "bond_order": 0.51, "charge": -0.63, "hydrogen_bonds_accepted": 0}, {"atoms": "Ge6–Cl10", "group": "Cl", "length_ang": 2.188, "bond_order": 0.82, "charge": -0.36, "hydrogen_bonds_accepted": 0}, {"atoms": "Ge6–O12", "group": "OH", "length_ang": 1.784, "bond_order": 0.77, "charge": -0.86, "hydrogen_bonds_accepted": 0}]}], "barrier": {"at_25_C_kJ_per_mol": {"ωB97M-V": 25.6, "PBE0-D3(BJ)": 31.5, "r²SCAN-D4": 26.5, "LC-ωPBE-D3(BJ)": 27.2, "ωB97M-V in C-PCM": 23.1}, "range_over_the_methods_kJ_per_mol": 8.4, "that_range_as_percent_of_ωB97M-V's_barrier": 33, "by_ωB97M-V_it_runs": "from intermediate 1 to saddle 2", "its_parts_by_ωB97M-V_kJ_per_mol": {"energy_in_a_vacuum": 49.0, "the_continuum": -16.6, "zero_point_energy": -6.4, "thermal_enthalpy": 0.2, "minus_T_times_entropy": -0.6}, "the_same_rise_by_the_structures'_B3LYP-D4_kJ_per_mol": 33.8}, "rates": [{"celsius": 25, "barrier_by_ωB97M-V_kJ_per_mol": 25.6, "log10_of_the_rate_per_second_with_1_mol_per_L_of_etchant_with_its_parts_together": {"ωB97M-V": 8.3, "PBE0-D3(BJ)": 7.3, "r²SCAN-D4": 8.2, "LC-ωPBE-D3(BJ)": 8.0, "ωB97M-V in C-PCM": 8.7}}, {"celsius": 80, "barrier_by_ωB97M-V_kJ_per_mol": 25.9, "log10_of_the_rate_per_second_with_1_mol_per_L_of_etchant_with_its_parts_together": {"ωB97M-V": 9.0, "PBE0-D3(BJ)": 8.2, "r²SCAN-D4": 8.9, "LC-ωPBE-D3(BJ)": 8.5, "ωB97M-V in C-PCM": 8.0}}], "another_path": {"mechanism": "associative: the centre takes a new group, and the bond breaks afterwards", "points": ["the reactants' complex", "saddle 1", "intermediate 1", {"point": "saddle 5", "what": "Between the two ends of its descents, Ge6–O12 forms.", "unstable_mode_per_cm": "60i", "that_mode_mostly_changes": ["Ge6–O12"], "free_energy_at_25_C_kJ_per_mol": {"ωB97M-V": 10.5, "PBE0-D3(BJ)": 18.8, "r²SCAN-D4": 10.4, "LC-ωPBE-D3(BJ)": 16.1, "ωB97M-V in C-PCM": 15.0}, "energy_without_thermal_terms_by_ωB97M-V_kJ_per_mol": -54.6, "centre": "Ge6", "centre's_charge": 1.64, "centre's_neighbours": [{"atoms": "Ge6–O5", "group": "O(Ge), which leaves", "length_ang": 1.796, "bond_order": 0.69, "charge": -0.94, "hydrogen_bonds_accepted": 0}, {"atoms": "Ge6–O7", "group": "OH", "length_ang": 1.823, "bond_order": 0.67, "charge": -0.81, "hydrogen_bonds_accepted": 1, "angle_from_the_leaving_atom": 109}, {"atoms": "Ge6–F8", "group": "F", "length_ang": 1.86, "bond_order": 0.48, "charge": -0.61, "hydrogen_bonds_accepted": 1, "angle_from_the_leaving_atom": 96}, {"atoms": "Ge6–F9", "group": "F", "length_ang": 1.843, "bond_order": 0.49, "charge": -0.59, "hydrogen_bonds_accepted": 1, "angle_from_the_leaving_atom": 94}, {"atoms": "Ge6–Cl10", "group": "Cl", "length_ang": 2.204, "bond_order": 0.82, "charge": -0.36, "hydrogen_bonds_accepted": 0, "angle_from_the_leaving_atom": 107}, {"atoms": "Ge6–O12", "group": "OH₂", "length_ang": 3.041, "bond_order": 0.05, "charge": -0.79, "hydrogen_bonds_accepted": 0, "angle_from_the_leaving_atom": 179}]}, {"point": "intermediate 4", "what": "an adduct", "molecules": "Ge₂H₆O₆ClF₂⁻ + H₃O⁺ + H₂O", "free_energy_at_25_C_kJ_per_mol": {"ωB97M-V": -3.1, "PBE0-D3(BJ)": 5.1, "r²SCAN-D4": -7.7, "LC-ωPBE-D3(BJ)": 2.8, "ωB97M-V in C-PCM": -3.4}, "energy_without_thermal_terms_by_ωB97M-V_kJ_per_mol": -74.9, "centre": "Ge6", "centre's_charge": 1.64, "centre's_neighbours": [{"atoms": "Ge6–O5", "group": "O(Ge), which leaves", "length_ang": 1.851, "bond_order": 0.6, "charge": -0.95, "hydrogen_bonds_accepted": 0}, {"atoms": "Ge6–O7", "group": "OH", "length_ang": 1.871, "bond_order": 0.57, "charge": -0.81, "hydrogen_bonds_accepted": 1, "angle_from_the_leaving_atom": 91}, {"atoms": "Ge6–F8", "group": "F", "length_ang": 1.839, "bond_order": 0.5, "charge": -0.59, "hydrogen_bonds_accepted": 1, "angle_from_the_leaving_atom": 92}, {"atoms": "Ge6–F9", "group": "F", "length_ang": 1.83, "bond_order": 0.52, "charge": -0.62, "hydrogen_bonds_accepted": 0, "angle_from_the_leaving_atom": 177}, {"atoms": "Ge6–Cl10", "group": "Cl", "length_ang": 2.294, "bond_order": 0.68, "charge": -0.47, "hydrogen_bonds_accepted": 0, "angle_from_the_leaving_atom": 91}, {"atoms": "Ge6–O12", "group": "OH₂", "length_ang": 2.089, "bond_order": 0.35, "charge": -0.68, "hydrogen_bonds_accepted": 0, "angle_from_the_leaving_atom": 92}]}, {"point": "saddle 6", "what": "Between the two ends of its descents, H18 moves from O12 to O5.", "unstable_mode_per_cm": "478i", "that_mode_mostly_changes": ["O12–H18", "O5–H18"], "free_energy_at_25_C_kJ_per_mol": {"ωB97M-V": -2.2, "PBE0-D3(BJ)": 7.1, "r²SCAN-D4": -7.6, "LC-ωPBE-D3(BJ)": 2.4, "ωB97M-V in C-PCM": -6.1}, "energy_without_thermal_terms_by_ωB97M-V_kJ_per_mol": -65.4, "centre": "Ge6", "centre's_charge": 1.64, "centre's_neighbours": [{"atoms": "Ge6–O5", "group": "OH(Ge), which leaves", "length_ang": 1.964, "bond_order": 0.45, "charge": -0.84, "hydrogen_bonds_accepted": 0}, {"atoms": "Ge6–O7", "group": "OH", "length_ang": 1.831, "bond_order": 0.66, "charge": -0.85, "hydrogen_bonds_accepted": 1, "angle_from_the_leaving_atom": 94}, {"atoms": "Ge6–F8", "group": "F", "length_ang": 1.814, "bond_order": 0.54, "charge": -0.62, "hydrogen_bonds_accepted": 0, "angle_from_the_leaving_atom": 170}, {"atoms": "Ge6–F9", "group": "F", "length_ang": 1.837, "bond_order": 0.49, "charge": -0.61, "hydrogen_bonds_accepted": 0, "angle_from_the_leaving_atom": 85}, {"atoms": "Ge6–Cl10", "group": "Cl", "length_ang": 2.258, "bond_order": 0.71, "charge": -0.44, "hydrogen_bonds_accepted": 0, "angle_from_the_leaving_atom": 90}, {"atoms": "Ge6–O11", "group": "OH₂", "length_ang": 2.077, "bond_order": 0.37, "charge": -0.67, "hydrogen_bonds_accepted": 0, "angle_from_the_leaving_atom": 86}], "other_changing_bonds": [{"atoms": "O5–H18", "length_ang": 1.177, "bond_order": 0.44}, {"atoms": "O12–H18", "length_ang": 1.24, "bond_order": 0.39}]}, "intermediate 3", "saddle 4", "the products' complex"], "barrier_at_25_C_kJ_per_mol": {"ωB97M-V": 25.8, "PBE0-D3(BJ)": 31.1, "r²SCAN-D4": 29.8, "LC-ωPBE-D3(BJ)": 28.1, "ωB97M-V in C-PCM": 27.2}}, "other_minima": [{"point": "intermediate 5", "what": "an adduct", "molecules": "Ge₂H₅O₅ClF₂ + 3 H₂O", "free_energy_at_25_C_kJ_per_mol": {"ωB97M-V": -11.4, "PBE0-D3(BJ)": -7.1, "r²SCAN-D4": -14.1, "LC-ωPBE-D3(BJ)": -9.0, "ωB97M-V in C-PCM": -12.2}, "energy_without_thermal_terms_by_ωB97M-V_kJ_per_mol": -75.5, "centre": "Ge6", "centre's_charge": 1.67, "centre's_neighbours": [{"atoms": "Ge6–O5", "group": "O(Ge), which leaves", "length_ang": 1.781, "bond_order": 0.73, "charge": -0.93, "hydrogen_bonds_accepted": 0}, {"atoms": "Ge6–O7", "group": "OH₂", "length_ang": 1.866, "bond_order": 0.57, "charge": -0.7, "hydrogen_bonds_accepted": 0, "angle_from_the_leaving_atom": 116}, {"atoms": "Ge6–F8", "group": "F", "length_ang": 1.848, "bond_order": 0.48, "charge": -0.61, "hydrogen_bonds_accepted": 1, "angle_from_the_leaving_atom": 93}, {"atoms": "Ge6–F9", "group": "F", "length_ang": 1.813, "bond_order": 0.53, "charge": -0.62, "hydrogen_bonds_accepted": 0, "angle_from_the_leaving_atom": 93}, {"atoms": "Ge6–Cl10", "group": "Cl", "length_ang": 2.183, "bond_order": 0.85, "charge": -0.34, "hydrogen_bonds_accepted": 0, "angle_from_the_leaving_atom": 121}]}, {"point": "intermediate 6", "what": "an adduct", "molecules": "Ge₂H₅O₅ClF₂ + 3 H₂O", "free_energy_at_25_C_kJ_per_mol": {"ωB97M-V": -1.4, "PBE0-D3(BJ)": 4.3, "r²SCAN-D4": -1.9, "LC-ωPBE-D3(BJ)": 3.2, "ωB97M-V in C-PCM": -3.7}, "energy_without_thermal_terms_by_ωB97M-V_kJ_per_mol": -69.9, "centre": "Ge6", "centre's_charge": 1.68, "centre's_neighbours": [{"atoms": "Ge6–O5", "group": "OH(Ge), which leaves", "length_ang": 1.954, "bond_order": 0.45, "charge": -0.8, "hydrogen_bonds_accepted": 0}, {"atoms": "Ge6–O7", "group": "OH", "length_ang": 1.787, "bond_order": 0.74, "charge": -0.82, "hydrogen_bonds_accepted": 1, "angle_from_the_leaving_atom": 88}, {"atoms": "Ge6–F8", "group": "F", "length_ang": 1.815, "bond_order": 0.55, "charge": -0.61, "hydrogen_bonds_accepted": 0, "angle_from_the_leaving_atom": 174}, {"atoms": "Ge6–F9", "group": "F", "length_ang": 1.778, "bond_order": 0.59, "charge": -0.57, "hydrogen_bonds_accepted": 0, "angle_from_the_leaving_atom": 84}, {"atoms": "Ge6–Cl10", "group": "Cl", "length_ang": 2.174, "bond_order": 0.84, "charge": -0.34, "hydrogen_bonds_accepted": 0, "angle_from_the_leaving_atom": 91}]}], "ways_into_side_wells": [{"from": "the reactants' complex", "to": "an adduct", "point": "saddle 7", "what": "Between the two ends of its descents, Ge6–O12 forms.", "unstable_mode_per_cm": "56i", "that_mode_mostly_changes": ["Ge6–O12"], "free_energy_at_25_C_kJ_per_mol": {"ωB97M-V": 25.7, "PBE0-D3(BJ)": 23.8, "r²SCAN-D4": 25.1, "LC-ωPBE-D3(BJ)": 26.2, "ωB97M-V in C-PCM": 38.7}, "energy_without_thermal_terms_by_ωB97M-V_kJ_per_mol": -36.2, "centre": "Ge6", "centre's_charge": 1.93, "centre's_neighbours": [{"atoms": "Ge6–O5", "group": "O(Ge), which leaves", "length_ang": 1.726, "bond_order": 0.83, "charge": -0.92, "hydrogen_bonds_accepted": 0}, {"atoms": "Ge6–O7", "group": "OH", "length_ang": 1.759, "bond_order": 0.78, "charge": -0.8, "hydrogen_bonds_accepted": 1, "angle_from_the_leaving_atom": 113}, {"atoms": "Ge6–F8", "group": "F", "length_ang": 1.738, "bond_order": 0.67, "charge": -0.55, "hydrogen_bonds_accepted": 0, "angle_from_the_leaving_atom": 108}, {"atoms": "Ge6–F9", "group": "F", "length_ang": 1.745, "bond_order": 0.65, "charge": -0.55, "hydrogen_bonds_accepted": 0, "angle_from_the_leaving_atom": 111}, {"atoms": "Ge6–O12", "group": "OH₂", "length_ang": 3.316, "bond_order": 0, "charge": -0.82, "hydrogen_bonds_accepted": 0, "angle_from_the_leaving_atom": 74}]}, {"from": "intermediate 2", "to": "an adduct", "point": "saddle 8", "what": "Between the two ends of its descents, Ge6–Cl10 breaks.", "unstable_mode_per_cm": "63i", "that_mode_mostly_changes": ["Ge6–Cl10"], "free_energy_at_25_C_kJ_per_mol": {"ωB97M-V": 18.9, "PBE0-D3(BJ)": 25.6, "r²SCAN-D4": 14.0, "LC-ωPBE-D3(BJ)": 25.0, "ωB97M-V in C-PCM": 14.1}, "energy_without_thermal_terms_by_ωB97M-V_kJ_per_mol": -51.4, "centre": "Ge6", "centre's_charge": 1.82, "centre's_neighbours": [{"atoms": "Ge6–O5", "group": "O(Ge), which leaves", "length_ang": 1.772, "bond_order": 0.75, "charge": -0.93, "hydrogen_bonds_accepted": 0}, {"atoms": "Ge6–O7", "group": "OH₂", "length_ang": 1.928, "bond_order": 0.5, "charge": -0.68, "hydrogen_bonds_accepted": 0, "angle_from_the_leaving_atom": 95}, {"atoms": "Ge6–F8", "group": "F", "length_ang": 1.773, "bond_order": 0.6, "charge": -0.57, "hydrogen_bonds_accepted": 0, "angle_from_the_leaving_atom": 153}, {"atoms": "Ge6–F9", "group": "F", "length_ang": 1.759, "bond_order": 0.61, "charge": -0.58, "hydrogen_bonds_accepted": 0, "angle_from_the_leaving_atom": 106}, {"atoms": "Ge6–Cl10", "group": "Cl", "length_ang": 3.254, "bond_order": 0.11, "charge": -0.7, "hydrogen_bonds_accepted": 3, "angle_from_the_leaving_atom": 78}, {"atoms": "Ge6–O12", "group": "OH₂", "length_ang": 1.94, "bond_order": 0.48, "charge": -0.67, "hydrogen_bonds_accepted": 0, "angle_from_the_leaving_atom": 87}]}, {"from": "an adduct", "to": "an adduct", "point": "saddle 9", "what": "Between the two ends of its descents, H23 moves from O12 to O13.", "unstable_mode_per_cm": "474i", "that_mode_mostly_changes": ["O12–H23", "O13–H23"], "free_energy_at_25_C_kJ_per_mol": {"ωB97M-V": 14.4, "PBE0-D3(BJ)": 15.7, "r²SCAN-D4": 6.4, "LC-ωPBE-D3(BJ)": 16.6, "ωB97M-V in C-PCM": 17.0}, "energy_without_thermal_terms_by_ωB97M-V_kJ_per_mol": -48.7, "centre": "Ge6", "centre's_charge": 1.87, "centre's_neighbours": [{"atoms": "Ge6–O5", "group": "O(Ge), which leaves", "length_ang": 1.763, "bond_order": 0.74, "charge": -0.93, "hydrogen_bonds_accepted": 0}, {"atoms": "Ge6–O7", "group": "OH₂", "length_ang": 1.967, "bond_order": 0.46, "charge": -0.69, "hydrogen_bonds_accepted": 0, "angle_from_the_leaving_atom": 91}, {"atoms": "Ge6–F8", "group": "F", "length_ang": 1.767, "bond_order": 0.61, "charge": -0.57, "hydrogen_bonds_accepted": 0, "angle_from_the_leaving_atom": 130}, {"atoms": "Ge6–F9", "group": "F", "length_ang": 1.758, "bond_order": 0.63, "charge": -0.57, "hydrogen_bonds_accepted": 0, "angle_from_the_leaving_atom": 115}, {"atoms": "Ge6–O12", "group": "OH", "length_ang": 1.875, "bond_order": 0.57, "charge": -0.75, "hydrogen_bonds_accepted": 1, "angle_from_the_leaving_atom": 90}], "other_changing_bonds": [{"atoms": "O12–H23", "length_ang": 1.249, "bond_order": 0.38}, {"atoms": "O13–H23", "length_ang": 1.175, "bond_order": 0.45}]}, {"from": "intermediate 1", "to": "intermediate 5", "point": "saddle 10", "what": "Between the two ends of its descents, H19 moves from O11 to O7.", "unstable_mode_per_cm": "599i", "that_mode_mostly_changes": ["O11–H19", "O7–H19"], "free_energy_at_25_C_kJ_per_mol": {"ωB97M-V": -5.4, "PBE0-D3(BJ)": -3.7, "r²SCAN-D4": -11.8, "LC-ωPBE-D3(BJ)": -4.2, "ωB97M-V in C-PCM": -4.0}, "energy_without_thermal_terms_by_ωB97M-V_kJ_per_mol": -65.4, "centre": "Ge6", "centre's_charge": 1.66, "centre's_neighbours": [{"atoms": "Ge6–O5", "group": "O(Ge), which leaves", "length_ang": 1.788, "bond_order": 0.72, "charge": -0.93, "hydrogen_bonds_accepted": 0}, {"atoms": "Ge6–O7", "group": "OH₂", "length_ang": 1.846, "bond_order": 0.61, "charge": -0.74, "hydrogen_bonds_accepted": 0, "angle_from_the_leaving_atom": 116}, {"atoms": "Ge6–F8", "group": "F", "length_ang": 1.822, "bond_order": 0.52, "charge": -0.63, "hydrogen_bonds_accepted": 0, "angle_from_the_leaving_atom": 91}, {"atoms": "Ge6–F9", "group": "F", "length_ang": 1.858, "bond_order": 0.48, "charge": -0.62, "hydrogen_bonds_accepted": 1, "angle_from_the_leaving_atom": 92}, {"atoms": "Ge6–Cl10", "group": "Cl", "length_ang": 2.186, "bond_order": 0.85, "charge": -0.35, "hydrogen_bonds_accepted": 0, "angle_from_the_leaving_atom": 121}], "other_changing_bonds": [{"atoms": "O7–H19", "length_ang": 1.195, "bond_order": 0.43}, {"atoms": "O11–H19", "length_ang": 1.227, "bond_order": 0.4}]}, {"from": "intermediate 1", "to": "intermediate 6", "point": "saddle 11", "what": "Between the two ends of its descents, H22 moves from O12 to O5.", "unstable_mode_per_cm": "498i", "that_mode_mostly_changes": ["O12–H22", "O5–H22"], "free_energy_at_25_C_kJ_per_mol": {"ωB97M-V": -1.7, "PBE0-D3(BJ)": 1.5, "r²SCAN-D4": -6.9, "LC-ωPBE-D3(BJ)": 1.0, "ωB97M-V in C-PCM": -1.2}, "energy_without_thermal_terms_by_ωB97M-V_kJ_per_mol": -65.1, "note": "By ωB97M-V, with the thermal terms, it lies under a neighbouring minimum, and so is no barrier from that side.", "centre": "Ge6", "centre's_charge": 1.67, "centre's_neighbours": [{"atoms": "Ge6–O5", "group": "OH(Ge), which leaves", "length_ang": 1.913, "bond_order": 0.5, "charge": -0.85, "hydrogen_bonds_accepted": 0}, {"atoms": "Ge6–O7", "group": "OH", "length_ang": 1.793, "bond_order": 0.73, "charge": -0.83, "hydrogen_bonds_accepted": 1, "angle_from_the_leaving_atom": 89}, {"atoms": "Ge6–F8", "group": "F", "length_ang": 1.823, "bond_order": 0.54, "charge": -0.62, "hydrogen_bonds_accepted": 0, "angle_from_the_leaving_atom": 174}, {"atoms": "Ge6–F9", "group": "F", "length_ang": 1.788, "bond_order": 0.58, "charge": -0.57, "hydrogen_bonds_accepted": 0, "angle_from_the_leaving_atom": 86}, {"atoms": "Ge6–Cl10", "group": "Cl", "length_ang": 2.183, "bond_order": 0.83, "charge": -0.36, "hydrogen_bonds_accepted": 0, "angle_from_the_leaving_atom": 92}], "other_changing_bonds": [{"atoms": "O5–H22", "length_ang": 1.203, "bond_order": 0.42}, {"atoms": "O12–H22", "length_ang": 1.212, "bond_order": 0.41}]}], "net_reaction": {"about": "That bond's reaction with the neutral reagent, between separate molecules in the continuum with no explicit water, each at 1 mol/L but for water, which is pure. Against eight measured equilibria, ωB97M-V's net reactions are 28 kJ/mol (109%) too favourable for the four in which HF replaces a borate's OH, and 6 (47%) off on average for the rest.", "smiles": "Cl + [OH][Ge]([OH])([OH])[O][Ge]([OH])([F])[F] >> [OH][Ge]([F])([F])[Cl] + [OH][Ge]([OH])([OH])[OH]", "free_energy_at_25_C_kJ_per_mol": {"ωB97M-V": -22.8, "PBE0-D3(BJ)": -26.9, "r²SCAN-D4": -23.9, "LC-ωPBE-D3(BJ)": -21.1, "CCSD(T)": -20.0, "ωB97M-V in C-PCM": -15.7}, "energy_without_thermal_terms_by_ωB97M-V_kJ_per_mol": -17.6}, "other_saddles_or_held_points": {"about": "These are the structures' own B3LYP-D4 energies, with no thermal terms, above the reactants' complex. None is on the paths above.", "list": [{"between": ["intermediate 3", "an adduct"], "is_a_saddle": true, "energy_kJ_per_mol": 14.2, "changing_bonds_ang": ["O–H 1.20", "O–H 1.22"]}, {"between": ["the products' complex", "an adduct"], "is_a_saddle": true, "energy_kJ_per_mol": 15.0, "changing_bonds_ang": ["O–Ge 2.98"]}, {"between": ["intermediate 5", "intermediate 2"], "is_a_saddle": true, "energy_kJ_per_mol": 24.2, "changing_bonds_ang": ["Ge–O 2.97"]}, {"between": ["the products' complex", "intermediate 6"], "is_a_saddle": false, "energy_kJ_per_mol": 26.1, "changing_bonds_ang": ["O–Ge 3.46"]}, {"between": ["intermediate 4", "an adduct"], "is_a_saddle": true, "energy_kJ_per_mol": 34.0, "changing_bonds_ang": ["Ge–Cl 3.29"]}, {"between": ["intermediate 2", "an adduct"], "is_a_saddle": true, "energy_kJ_per_mol": 44.4, "changing_bonds_ang": ["Ge–Cl 3.28", "O–H 1.49", "O–H 1.04"]}]}, "starts_in_the_search": 9765, "series": ["Ge–OGe(OH)₃, with OH or F on the centre, in which what changes is the number of F groups on the centre", "M(OH)F₂–OM(OH)₃, in which what changes is the element M", "Ge(OH)F₂–OGe(OH)₃ with each etchant"], "structures_ang": {"the separate cluster": ["O 1.131 0.783 0.868", "Ge -0.602 0.961 0.509", "O -1.094 2.506 -0.176", "O -1.677 0.795 1.894", "O -0.863 -0.346 -0.683", "Ge 0.219 -1.614 -1.197", "O 1.834 -1.576 -0.527", "F -0.522 -3.158 -0.874", "F 0.297 -1.611 -2.938", "H 1.449 1.321 1.614", "H -0.600 2.736 -0.981", "H -1.491 0.001 2.423", "H 1.917 -0.797 0.069"], "the reactants' complex": ["O -2.720 -1.882 -1.739", "Ge -1.732 -0.802 -0.761", "O -0.712 -1.877 0.208", "O -2.724 0.312 0.175", "O -0.689 0.110 -1.904", "Ge 0.527 1.333 -1.715", "O 1.033 1.794 -0.105", "F 1.967 0.824 -2.553", "F 0.019 2.733 -2.626", "Cl 0.129 -0.862 3.063", "O 1.939 -2.018 -0.498", "O 2.335 -0.167 1.138", "O -0.904 1.719 1.662", "H -3.253 -1.416 -2.405", "H -0.538 -1.545 1.125", "H -2.164 0.914 0.727", "H 2.090 -1.735 -1.414", "H -1.096 2.487 2.224", "H 2.248 -0.948 0.426", "H 0.957 -2.072 -0.391", "H 1.961 0.645 0.681", "H 1.664 -0.395 1.861", "H 0.270 1.856 0.557", "H -0.607 0.995 2.266"], "saddle 1": ["O 1.090 -1.845 0.871", "Ge 0.168 -0.727 1.861", "O -1.506 -1.308 1.965", "O 0.783 -0.661 3.517", "O 0.091 0.899 1.126", "Ge 1.280 1.974 0.442", "O 1.840 1.788 -1.216", "F 0.940 3.611 0.939", "F 2.770 1.662 1.324", "Cl -1.060 2.657 -1.496", "O -1.194 -0.271 -2.092", "O -2.695 -1.524 -0.498", "O 1.283 -0.940 -1.699", "H 1.178 -1.547 -0.071", "H -2.042 -0.822 2.616", "H 1.679 -0.286 3.568", "H 1.109 2.098 -1.798", "H -1.199 0.718 -1.875", "H -3.584 -1.137 -0.477", "H -1.816 -0.770 -1.415", "H -2.344 -1.445 0.423", "H -0.237 -0.594 -1.967", "H 1.741 -1.466 -2.375", "H 1.726 -0.064 -1.671"], "intermediate 1": ["O 3.350 0.762 -1.112", "Ge 1.674 0.843 -0.551", "O 1.525 1.620 1.053", "O 0.608 1.756 -1.651", "O 1.144 -0.801 -0.243", "Ge -0.049 -1.804 -1.130", "O -1.797 -1.377 -1.156", "F -0.309 -2.785 0.438", "F 0.159 -0.794 -2.669", "Cl 0.702 -3.591 -2.143", "O -1.035 -1.287 2.575", "O -0.952 1.169 1.886", "O -1.960 1.311 -0.438", "H 3.698 1.629 -1.381", "H 1.873 2.527 1.093", "H 0.401 1.194 -2.422", "H -2.270 -1.862 -0.459", "H -0.734 -1.860 1.833", "H -1.184 1.654 -0.931", "H -0.436 -1.482 3.313", "H 0.006 1.402 1.697", "H -0.969 0.176 2.175", "H -1.424 1.229 0.955", "H -2.022 0.371 -0.731"], "saddle 2": ["O 3.207 0.958 -2.668", "Ge 1.657 1.268 -1.870", "O 0.432 0.402 -2.836", "O 1.392 3.023 -1.819", "O 1.623 0.479 -0.297", "Ge 0.519 0.757 1.109", "O -1.075 0.471 1.971", "F -0.307 2.161 0.217", "F 1.039 -0.854 1.772", "Cl 1.683 2.017 2.491", "O -1.294 -3.041 0.391", "O -1.075 -0.642 -0.764", "O -1.927 -1.834 2.480", "H 3.949 1.412 -2.233", "H 0.113 0.899 -3.607", "H 0.715 3.206 -1.139", "H -1.572 -0.864 2.296", "H -1.465 -2.179 3.265", "H -1.139 -2.234 -0.172", "H -1.757 1.094 1.670", "H -0.687 -0.358 -1.622", "H -1.956 -0.239 -0.734", "H -0.433 -3.483 0.462", "H -1.643 -2.418 1.639"], "intermediate 2": ["O 2.318 0.412 -1.242", "Ge 1.879 0.941 0.396", "O 0.929 2.454 0.390", "O 3.368 1.336 1.274", "O 0.866 -0.181 1.274", "Ge 0.041 -1.762 0.912", "O -1.680 -0.746 1.054", "F -0.108 -2.174 2.664", "F -1.051 -3.145 0.455", "Cl 1.912 -2.990 0.589", "O -1.687 1.740 0.249", "O 0.044 -1.328 -1.085", "O -1.633 0.320 -2.081", "H 1.652 -0.229 -1.560", "H 1.293 3.142 -0.191", "H 4.006 0.602 1.267", "H -2.425 -1.175 0.601", "H -0.680 -0.695 -1.464", "H -1.677 0.232 0.787", "H -2.316 2.365 0.641", "H -0.786 2.143 0.323", "H 0.028 -2.131 -1.634", "H -2.494 -0.081 -2.279", "H -1.799 0.949 -1.340"], "saddle 3": ["O 2.564 1.123 -1.141", "Ge 1.840 0.568 0.369", "O 3.156 -0.285 1.187", "O 1.193 1.893 1.376", "O 0.438 -0.494 0.126", "Ge -0.682 -0.708 -1.451", "O -1.494 -2.175 -0.651", "F -0.027 0.913 -2.021", "F -1.791 -0.758 -2.895", "Cl 0.940 -1.876 -2.546", "O -0.182 -2.335 1.534", "O -2.071 0.392 -0.535", "O -1.387 2.501 0.753", "H 1.852 1.252 -1.799", "H 2.972 -0.446 2.127", "H 1.834 2.606 1.535", "H -1.577 -2.910 -1.277", "H -2.629 -0.140 0.057", "H 0.216 -1.396 0.979", "H -0.858 -2.554 0.813", "H -0.680 -2.058 2.323", "H -1.780 1.231 -0.020", "H -0.435 2.385 0.994", "H -1.413 3.271 0.163"], "intermediate 3": ["O 0.362 -2.564 -0.389", "Ge -0.587 -1.362 -1.253", "O -2.160 -2.133 -1.479", "O 0.104 -0.793 -2.764", "O -0.762 0.120 -0.196", "Ge 0.115 1.964 -0.255", "O 0.544 1.702 -2.024", "F 1.019 3.529 -0.130", "F -0.125 1.913 1.536", "Cl -1.893 2.933 -0.628", "O 1.826 0.994 0.143", "O 1.496 -1.108 1.652", "O -1.168 -0.721 2.274", "H 0.909 -2.149 0.321", "H -2.703 -1.681 -2.146", "H 0.334 0.172 -2.647", "H 0.080 2.343 -2.585", "H -1.488 -0.071 2.919", "H 2.299 0.712 -0.658", "H 1.747 0.184 0.748", "H 0.638 -0.999 2.122", "H 2.157 -1.358 2.316", "H -0.998 -0.132 0.752", "H -1.746 -1.496 2.370"], "saddle 4": ["O -1.139 2.240 -0.175", "Ge -0.186 1.654 1.211", "O 1.456 1.143 0.799", "O -0.130 3.022 2.339", "O -0.998 0.199 1.810", "Ge -0.008 -2.389 0.125", "O 0.034 -1.219 -1.408", "F -0.246 -3.196 1.739", "F -1.774 -2.172 0.039", "Cl 0.501 -4.192 -0.985", "O -1.928 0.334 -1.966", "O 1.456 -1.533 0.735", "O 1.884 0.536 -1.880", "H -0.870 3.118 -0.492", "H 1.508 0.148 0.818", "H 0.539 2.901 3.033", "H 0.833 -0.610 -1.570", "H -1.961 0.300 1.885", "H -2.803 0.005 -1.708", "H -0.806 -0.666 -1.610", "H -1.734 1.081 -1.349", "H 1.709 -1.888 1.604", "H 1.874 0.980 -1.003", "H 2.789 0.205 -1.990"], "the products' complex": ["O 0.222 0.497 2.708", "Ge 0.006 1.924 1.625", "O 1.394 1.888 0.536", "O -0.053 3.433 2.539", "O -1.557 1.854 0.806", "Ge -0.622 -0.285 -2.311", "O -1.399 -0.518 -0.682", "F 0.987 0.036 -1.404", "F -2.225 -0.659 -3.132", "Cl -0.588 1.758 -3.093", "O 2.102 -1.978 0.050", "O 0.224 -1.603 -3.167", "O -0.104 -1.663 1.271", "H -0.370 0.514 3.481", "H 1.269 1.232 -0.188", "H 0.740 3.586 3.078", "H -2.313 -0.832 -0.793", "H 0.814 -1.877 0.841", "H -1.605 1.043 0.249", "H 1.888 -1.319 -0.644", "H -0.386 -2.040 -3.785", "H -0.657 -1.271 0.515", "H 2.191 -2.826 -0.413", "H 0.042 -0.894 1.915"], "saddle 5": ["O -0.775 0.015 -3.161", "Ge 0.655 0.573 -2.273", "O 1.574 1.737 -3.234", "O 1.812 -0.752 -1.940", "O 0.247 1.216 -0.689", "Ge -1.057 0.739 0.450", "O -0.900 -1.036 0.839", "F -2.302 0.276 -0.852", "F -0.026 1.059 1.944", "Cl -2.220 2.559 0.889", "O 2.491 0.025 1.942", "O -3.284 -0.129 2.331", "O 1.531 -1.788 0.433", "H -1.535 -0.023 -2.543", "H 1.015 2.438 -3.609", "H 2.042 -1.299 -2.710", "H 0.540 -1.589 0.596", "H 2.017 -1.120 1.055", "H 2.767 -0.266 2.825", "H -1.539 -1.548 0.317", "H -3.501 0.645 2.873", "H -2.896 -0.758 2.959", "H 1.639 0.498 2.070", "H 1.704 -1.471 -0.513"], "intermediate 4": ["O 2.716 0.980 -1.840", "Ge 1.107 0.985 -1.100", "O -0.175 1.553 -2.211", "O 1.249 2.129 0.267", "O 0.607 -0.603 -0.597", "Ge -1.031 -1.423 -0.337", "O -1.638 0.042 0.654", "F -0.399 -2.341 1.126", "F -2.684 -2.184 -0.140", "Cl -0.458 -3.121 -1.770", "O -0.100 1.096 2.285", "O -1.876 -0.452 -1.981", "O 1.048 -1.083 3.038", "H 2.783 0.365 -2.590", "H -0.259 2.518 -2.295", "H 2.149 2.482 0.379", "H -2.548 -0.097 0.961", "H -1.840 -0.996 -2.788", "H 0.506 1.584 1.653", "H -0.814 0.646 1.629", "H 0.433 0.301 2.649", "H -1.387 0.392 -2.190", "H 1.998 -1.130 2.846", "H 0.615 -1.643 2.353"], "saddle 6": ["O 1.525 2.491 -0.667", "Ge 1.822 0.734 -0.521", "O 2.194 -0.079 -2.040", "O 3.205 0.347 0.501", "O 0.305 0.198 0.263", "Ge -1.474 0.430 -0.536", "O -1.747 -1.364 -0.785", "F -3.017 0.952 -1.334", "F -0.564 0.665 -2.115", "Cl -2.402 0.466 1.522", "O -1.118 2.468 -0.356", "O 0.572 -1.448 2.013", "O -1.266 -3.103 1.219", "H 1.975 2.912 -1.420", "H 1.406 -0.072 -2.613", "H 3.194 0.827 1.346", "H -1.329 -1.652 -1.612", "H 0.426 -0.586 1.133", "H -1.373 2.828 0.512", "H -0.151 2.686 -0.480", "H 0.345 -1.076 2.881", "H -0.117 -2.163 1.806", "H -1.491 -2.532 0.436", "H -0.920 -3.929 0.848"], "intermediate 5": ["O -2.513 1.511 1.667", "Ge -1.780 1.174 0.085", "O -2.778 1.884 -1.185", "O -1.786 -0.548 -0.345", "O -0.132 1.838 -0.021", "Ge 1.255 1.302 0.960", "O 1.750 -0.485 0.751", "F 0.163 0.695 2.323", "F 2.451 1.692 -0.346", "Cl 2.250 2.661 2.348", "O 2.219 -1.262 -1.554", "O -0.243 -1.140 -2.590", "O -0.224 -2.111 1.331", "H -1.851 1.355 2.366", "H -2.879 2.846 -1.093", "H -1.296 -1.114 0.300", "H 2.008 -0.783 -0.249", "H -0.832 -0.901 -1.836", "H 1.327 -1.195 -2.005", "H 1.040 -1.131 1.071", "H 2.808 -0.663 -2.040", "H -0.359 -0.426 -3.235", "H -0.498 -2.171 2.261", "H -0.100 -3.028 1.035"], "intermediate 6": ["O -0.397 -1.467 -3.085", "Ge 0.189 -1.100 -1.468", "O 1.800 -0.387 -1.506", "O 0.059 -2.612 -0.578", "O -0.937 0.068 -0.622", "Ge -1.079 1.997 -0.906", "O -0.098 2.220 0.571", "F -1.070 3.766 -1.309", "F -0.348 1.643 -2.488", "Cl -3.248 1.890 -0.784", "O 0.763 -1.786 1.956", "O -1.696 -0.714 1.636", "O 1.985 0.498 1.066", "H -0.355 -0.703 -3.685", "H 2.031 -0.038 -0.606", "H 0.349 -2.480 0.360", "H 0.061 3.164 0.742", "H 1.186 -2.253 2.692", "H -2.376 -1.403 1.567", "H 1.316 -0.988 1.765", "H -0.874 -1.178 1.937", "H -1.294 -0.267 0.313", "H 1.280 1.184 0.975", "H 2.752 0.945 1.456"], "saddle 7": ["O -1.590 0.342 -2.475", "Ge -0.163 1.137 -1.853", "O 0.099 2.506 -2.932", "O 1.296 0.112 -1.712", "O -0.484 1.642 -0.175", "Ge 0.432 2.024 1.237", "O 1.095 0.600 2.028", "F -0.591 2.921 2.321", "F 1.715 3.153 0.881", "Cl -2.844 -1.593 -0.467", "O 1.560 -1.432 0.359", "O -1.856 -0.167 2.218", "O -0.306 -3.102 0.410", "H -1.987 -0.304 -1.826", "H 0.947 2.953 -2.771", "H 1.639 -0.209 -2.564", "H 1.734 0.792 2.738", "H -0.138 -3.839 -0.200", "H 1.481 -0.894 -0.496", "H 1.411 -0.768 1.089", "H -2.141 -0.591 1.380", "H -0.946 -0.475 2.350", "H 0.774 -2.136 0.376", "H -1.139 -2.669 0.084"], "saddle 8": ["O -1.023 -1.391 3.282", "Ge -0.133 -0.534 2.026", "O 1.485 -1.288 1.923", "O -0.105 1.197 2.361", "O -0.828 -0.890 0.438", "Ge -0.208 -0.996 -1.219", "O 1.643 -1.178 -0.711", "F 0.396 -0.277 -2.722", "F -0.393 -2.681 -1.691", "Cl 0.238 2.158 -0.558", "O -2.840 1.541 -0.616", "O -1.993 -0.509 -1.802", "O 2.998 0.871 -1.371", "H -1.860 -0.955 3.516", "H 2.156 -0.890 2.504", "H 0.047 1.684 1.512", "H 1.770 -1.302 0.277", "H 3.737 1.044 -0.766", "H -3.198 1.342 0.265", "H 2.257 -0.393 -0.998", "H -2.416 0.312 -1.304", "H -2.073 -0.350 -2.760", "H -1.963 1.957 -0.453", "H 2.306 1.529 -1.134"], "saddle 9": ["O 2.207 1.341 1.000", "Ge 0.735 0.368 1.249", "O 1.223 -1.295 1.543", "O -0.385 1.040 2.455", "O -0.127 0.669 -0.256", "Ge -0.627 -0.358 -1.599", "O -1.992 -1.229 -0.482", "F -0.114 -1.997 -2.017", "F -1.936 0.281 -2.583", "Cl -1.048 -3.367 1.402", "O -2.917 0.420 1.303", "O 0.708 0.392 -2.681", "O 2.700 1.312 -1.650", "H 2.931 1.151 1.621", "H 0.469 -1.947 1.549", "H -0.165 0.796 3.370", "H -2.400 -0.579 0.193", "H 0.918 -0.097 -3.494", "H -2.133 0.657 1.845", "H -1.653 -1.999 0.080", "H -3.537 -0.004 1.917", "H 2.586 1.362 -0.656", "H 1.733 0.863 -2.145", "H 2.827 2.223 -1.965"], "saddle 10": ["O -0.861 1.601 -0.784", "Ge -2.065 0.579 0.029", "O -3.618 1.130 -0.607", "O -2.021 0.775 1.794", "O -1.819 -1.117 -0.438", "Ge -0.365 -2.104 -0.109", "O 1.236 -1.398 -0.696", "F -0.509 -2.928 -1.728", "F -0.072 -1.255 1.517", "Cl -0.500 -4.025 0.926", "O 0.832 0.304 -2.364", "O 2.607 0.048 1.069", "O 1.094 2.384 0.817", "H -0.154 1.931 -0.147", "H -4.364 0.587 -0.301", "H -1.341 0.171 2.149", "H 1.746 -0.910 0.018", "H 0.128 0.844 -1.890", "H 1.066 -0.601 -1.569", "H 0.418 -0.060 -3.165", "H 2.590 -0.318 1.968", "H 3.549 0.146 0.851", "H 0.773 2.632 1.697", "H 1.650 1.584 0.962"], "saddle 11": ["O -0.383 -1.423 -3.104", "Ge 0.178 -1.073 -1.469", "O 1.809 -0.394 -1.499", "O 0.066 -2.619 -0.625", "O -0.934 0.062 -0.602", "Ge -1.073 1.945 -0.908", "O -0.071 2.224 0.553", "F -1.075 3.719 -1.330", "F -0.366 1.613 -2.517", "Cl -3.249 1.876 -0.747", "O 0.734 -1.765 1.964", "O -1.630 -0.712 1.576", "O 1.985 0.491 1.086", "H -0.431 -0.622 -3.652", "H 2.042 -0.050 -0.599", "H 0.344 -2.513 0.315", "H 0.080 3.173 0.695", "H 1.082 -2.180 2.767", "H -2.322 -1.390 1.494", "H 1.300 -0.973 1.775", "H -0.796 -1.183 1.888", "H -1.323 -0.321 0.470", "H 1.285 1.181 0.981", "H 2.748 0.933 1.488"]}, "run_times": ["search by a learned potential (OrbMol-v2) plus a model of solvation (24 atoms): 886 s on 32 vCPUs (AMD EPYC).", "convergence of saddles, with the descents to their ends, by B3LYP-D4 in C-PCM water, in PySCF, 17 runs (24 atoms): 337 to 1,415 s each on 16 vCPUs (AMD EPYC, Intel Xeon).", "relaxation of the lowest candidates by B3LYP-D4 in C-PCM water, in PySCF, 9 runs (24 atoms): 181 to 713 s each on 16 vCPUs (AMD EPYC).", "vibrations by B3LYP-D4 in C-PCM water, in PySCF, 19 runs (24 atoms): 544 to 927 s each on 32 vCPUs (AMD EPYC, Intel Xeon).", "def2-TZVPD single points in PySCF, in four functionals in SMD water, and in ωB97M-V also in C-PCM and a vacuum, 24 runs (24 atoms): 559 to 874 s each on 8 vCPUs (AMD EPYC, Intel Xeon).", "search by a learned potential (OrbMol-v2) plus a model of solvation, 5 runs (11 to 24 atoms): 103 to 761 s each on 16 vCPUs (AMD EPYC, Intel Xeon).", "relaxation of the lowest candidates by B3LYP-D4 in C-PCM water, in PySCF (13 atoms): 231 s on 8 vCPUs (AMD EPYC).", "vibrations by B3LYP-D4 in C-PCM water, in PySCF (13 atoms): 226 s on 16 vCPUs (AMD EPYC).", "relaxation of the lowest candidates by B3LYP-D4 in C-PCM water, in PySCF, 4 runs (2 to 11 atoms): 16 to 324 s each on 4 vCPUs (AMD EPYC, Intel Xeon).", "vibrations by B3LYP-D4 in C-PCM water, in PySCF, 4 runs (2 to 11 atoms): 7 to 170 s each on 4 vCPUs (AMD EPYC).", "search by a learned potential (OrbMol-v2) plus a model of solvation, 3 runs (2 to 9 atoms): 9 to 198 s each on 4 vCPUs (AMD EPYC, Intel Xeon).", "def2-TZVPD single points in PySCF, in four functionals in SMD water, and in ωB97M-V also in C-PCM and a vacuum, 5 runs (2 to 13 atoms): 9 to 304 s each on 4 vCPUs (AMD EPYC)."]}